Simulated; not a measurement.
{"formula": "TlPt2Se3", "space_group": "P-3m1", "property": "Seebeck coefficient against doping and temperature", "of": {"carriers": "holes"}, "method": {"name": "Boltzmann equation at a constant relaxation time, on r²SCAN's bands with spin–orbit coupling", "program": "The DFT code and BoltzTraP2 26.3.1", "known_error": "In our tests on 18 doped crystals with gaps under 1 eV in r²SCAN, it missed 76 measured coefficients by 24 μV/K in the median, and nine in ten by under 100."}, "notes": ["BoltzTraP2 interpolated the bands from 373 k-points that symmetry leaves distinct, and misses further points near the edges by about 2 meV.", "Each mass is that of one parabolic band with as many holes and the same conductivity or Seebeck coefficient. Those are of the holes alone, and count the undoped crystal's own among them.", "The values without an axis are for grains of all orientations side by side.", "While one sign of carrier conducts, the coefficient depends on how the relaxation time changes with energy, and not on its length. The second set of values has scattering in proportion to the density of states, which in doped crystals missed measurements by more, nearly always falling short, and sometimes had the wrong sign.", "The highest power factor is sought among the dopings of 10¹⁷ to 10²¹ per cm³ that give the coefficient the carriers' own sign, and leave the Fermi level within 0.5 eV of the gap.", "Doping only moves the Fermi level in the static crystal's bands, which is crude at 10²¹ per cm³. Phonon drag and polarons are left out, and whether the crystal can be so doped or so heated isn't calculated."], "caution": "Some of these results are doubtful; see the notes after them.", "structure": {"cell": {"a": 7.465, "c": 6.019}, "sites": [["Tl", "2d", "1/3", "2/3", 0.3448], ["Pt", "1a", 0, 0, 0], ["Pt", "3e", 0.5, 0, 0], ["Se", "6i", 0.1695, 0.8305, 0.7916]], "relaxed_in": "r²SCAN", "starting_structure": "a calculated one from the Materials Project"}, "values": {"net_doping_per_cm3": [1e+18, 1e+19, 1e+20, 1e+21], "seebeck_coefficient_microvolt_per_K": {"300 K": [495, 305, 146, 52], "600 K": [580, 423, 236, 86], "900 K": [86, 368, 287, 111]}, "seebeck_coefficient_with_scattering_by_density_of_states_microvolt_per_K": {"300 K": [382, 195, 67, -7], "600 K": [493, 316, 139, 13], "900 K": [193, 327, 197, 41]}, "seebeck_coefficient_by_axis_microvolt_per_K": {"a": {"300 K": [516, 324, 155, 52], "600 K": [578, 433, 244, 88], "900 K": [11, 345, 293, 116]}, "c": {"300 K": [480, 291, 138, 52], "600 K": [583, 414, 230, 84], "900 K": [175, 390, 281, 106]}}, "conductivity_over_relaxation_time_1e18_per_ohm_m_s": {"300 K": [0.088, 0.87, 7.9, 50], "600 K": [0.071, 0.67, 6.3, 43], "900 K": [0.36, 0.62, 4.8, 35]}, "conductivity_over_relaxation_time_by_axis_1e18_per_ohm_m_s": {"a": {"300 K": [0.054, 0.54, 5.5, 38], "600 K": [0.05, 0.47, 4.5, 32], "900 K": [0.29, 0.46, 3.5, 26]}, "c": {"300 K": [0.16, 1.5, 13, 75], "600 K": [0.11, 1.1, 9.9, 64], "900 K": [0.5, 0.93, 7.4, 52]}}, "undoped_seebeck_coefficient_microvolt_per_K": {"600 K": 56, "900 K": 22}, "undoped_seebeck_coefficient_with_scattering_by_density_of_states_microvolt_per_K": {"600 K": 264, "900 K": 150}, "undoped_seebeck_coefficient_by_axis_microvolt_per_K": {"a": {"600 K": -62, "900 K": -55}, "c": {"600 K": 194, "900 K": 117}}, "undoped_conductivity_over_relaxation_time_1e18_per_ohm_m_s": {"600 K": 0.022, "900 K": 0.36}, "undoped_conductivity_over_relaxation_time_by_axis_1e18_per_ohm_m_s": {"a": {"600 K": 0.017, "900 K": 0.29}, "c": {"600 K": 0.03, "900 K": 0.48}}, "undoped_carriers_of_each_sign_per_cm3": {"600 K": 1.8e+17, "900 K": 3.8e+18}, "fermi_level_below_the_valence_band_top_eV": {"300 K": [-0.07, -0.01, 0.07, 0.23], "600 K": [-0.23, -0.11, 0.02, 0.2], "900 K": [-0.3, -0.23, -0.05, 0.17]}, "conductivity_mass_in_electron_masses": {"300 K": [0.32, 0.32, 0.35, 0.56], "600 K": [0.42, 0.42, 0.45, 0.66], "900 K": [0.56, 0.56, 0.59, 0.81]}, "seebeck_mass_in_electron_masses": {"300 K": [1.0, 1.1, 1.3, 1.8], "600 K": [1.3, 1.3, 1.4, 1.5], "900 K": [1.4, 1.4, 1.4, 1.4]}, "highest_power_factor_over_relaxation_time_1e10_W_per_m_K2_s": {"300 K": 17, "600 K": 43, "900 K": 54}, "doping_at_that_power_factor_per_cm3": {"300 K": 2e+20, "600 K": 3e+20, "900 K": 4e+20}, "seebeck_coefficient_at_that_power_factor_microvolt_per_K": {"300 K": 120, "600 K": 153, "900 K": 176}, "gap_of_these_bands_eV": 0.67}, "ground_state": {"method": "r²SCAN", "program": "dft", "energy_above_hull_meV_per_atom": 0, "magnetic_order": "none"}, "notes_on_the_results": {"notes": ["The undoped crystal's own electrons and holes change the coefficient by 10 μV/K or more up to 10¹⁸ per cm³ at 600 K and up to 10¹⁹ at 900 K, and the second set's often at heavier doping and lower temperature too. Those values hang on the gap, and on giving electrons and holes the same relaxation time. r²SCAN usually makes a gap too narrow. HSE06 gives these bands a gap of 0.92 eV.", "The bands have a gap of 0.67 eV, against a gap of 0.70 eV without spin–orbit coupling.", "Within 0.3 eV of their top, the valence bands have maxima at a point near k = (0, 0, 0.3) (2 valleys), at M (3 valleys, 0.04 eV lower) and at L (3 valleys, 0.22 eV lower). Here k is in the reciprocal axes of the conventional cell. Valleys with a barrier of under 15 meV between them count as one.", "The undoped values hang on the gap, and the coefficient above all on the assumption that electrons and holes have the same relaxation time. At 300 K the gap is too wide for the sums to give them.", "The remaining notes are on the crystal's structure and ground state.", "Without spin–orbit coupling, a narrow gap in r²SCAN of a compound of Sb, Te, Hg or Tl can be too wide as well as too narrow."]}, "run_times": {"this_property": ["r²SCAN+SOC single point with band energies, 5 runs (12 atoms, 80 k-points): from 8 s (bands at 15 k-points) to 95 s (bands at 134 k-points) on 16 vCPUs, summing to 4.2 min.", "BoltzTraP2, band interpolation and Boltzmann transport (12 atoms, 10 bands, 373 irreducible k-points): 12 s on 4 vCPUs (Intel Xeon).", "BoltzTraP2, band interpolation and search for valleys (12 atoms, 10 bands, 373 irreducible k-points): 9 s on 4 vCPUs (Intel Xeon).", "Together these used 69 vCPU-minutes."]}}